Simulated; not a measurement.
{"formula": "Zr6CoAs2", "space_group": "P-62m", "property": "optical response and colour of a metal", "method": {"name": "r²SCAN", "program": "dft", "known_error": "In our tests on 21 metals, its reflectance near 633 nm missed the measured one by 4 percentage points in the median, but by 19 to 28 in copper, TiN and AuAl₂, and in an earlier test by 38 in VN."}, "notes": ["The spectrum is that of independent particles, without local fields or spin–orbit coupling. The free electrons' damping isn't calculated, but taken as 0.1 eV. The transitions between bands are smeared by 0.1 eV, and their lifetimes, which would smooth peaks and dips, are left out.", "A reflectance is a flat surface's at normal incidence, and the colour is that of its mirror reflection in daylight. They and ε are means over polarisations. The film is free-standing and has that mean ε, and the sunlight is AM1.5G. The sphere is far smaller than the wavelength, and a value for a range is a mean over photon energy.", "The lowest plasmon is taken as the first energy at which ε₁ rises through zero with an ε₂ under 2, or under 5 if that zero is sharp. The strongest peak of energy loss can lie far higher. Over 8 eV ε₁ often grazes zero, so the plasmon can be many eV wide, and another zero could have counted. Its energy hasn't been tested against measurement.", "The remaining notes are on the crystal's structure and ground state.", "r²SCAN puts the magnetic metals Cr, Fe and Co too low in energy beside many of their compounds, so one that has been made can seem unstable, most of all where that element is among its competing phases."], "structure": {"cell": {"a": 7.508, "c": 3.568}, "sites": [["Zr", "3f", 0.4137, 0, 0], ["Zr", "3g", 0.7538, 0, 0.5], ["Co", "1a", 0, 0, 0], ["As", "2d", "1/3", "2/3", 0.5]], "relaxed_in": "r²SCAN", "starting_structure": "a calculated one from the Materials Project"}, "values": {"unscreened_plasma_energy_of_free_electrons_eV": 3.25, "least_unscreened_plasma_energy_over_polarisations_eV": 2.13, "polarisation_of_plasmon_and_onset": "along c", "lowest_plasmon_eV": 18.32, "interband_onset_eV": null, "reflectance_percent": {"450 nm": 50, "550 nm": 54, "633 nm": 53, "650 nm": 54}, "permittivity_at_633_nm": {"ε1": 1.1, "ε2": 20}, "interband_ε2": {"0.5 eV": 61, "0.75 eV": 41, "1 eV": 28, "1.25 eV": 35, "1.5 eV": 34, "2 eV": 20, "3 eV": 13, "5 eV": 11}, "colour_CIELAB": {"L*": 78, "a*": -2, "b*": 4, "C*": 4}, "sunlight_absorbed_by_an_opaque_piece_percent": 43, "daylight_through_a_10_nm_film_percent": 23, "width_of_hyperbolic_range_eV": 0.0, "absorption_of_a_small_sphere_in_water_um2_per_um3": {"400 to 700 nm": 15, "700 to 1350 nm": 4.2}, "mean_interband_ε2_from_800_to_2500_nm": 38}, "ground_state": {"method": "r²SCAN", "program": "dft", "energy_above_hull_meV_per_atom": 11, "magnetic_order": "none"}, "notes_on_the_results": {"notes": ["The free electrons' plasma energy is 3.25 eV (2.1 across c and 4.8 along c). The plasmon is given for light polarised along c, where the crystal conducts best. That polarisation's ε₁ first rises through zero at 1.01 eV, but with an ε₂ of 31 that is too damped to count as a plasmon. The lowest zero that is sharp, or has little loss, is the plasmon at 18.32 eV.", "For light polarised along c, the ε₂ of the transitions between bands is already over 1 at 0.3 eV, the lowest energy that is looked at, so no onset is given. A clear window, in which it stays under 1 just above the plasmon, is looked for only where the plasmon lies under 5 eV.", "At 633 nm, by axis, ε is 3.4 + 19i across c and −3.5 + 22i along c. Depending on the polarisation, it reflects 50% across c and 58% along c, a contrast of 8 points.", "The absorption of a small sphere of it in water has no strong, clear peak between 0.5 and 5 eV, but rises to 46 μm² per μm³ by 5 eV. The sphere's plasmon needs ε₁ near −3.5 and a small ε₂.", "From 1.79 eV to 2.66 eV, ε₁ is negative for one polarisation and positive for another, and that is the widest of several such stretches. But to count as hyperbolic it has to be larger in size than ε₂ in both, and no such range is 0.05 eV wide. Within that stretch it comes nearest at 2.24 eV, where ε is 5.2 + 20i across c and −8.4 + 18i along c."]}, "run_times": {"this_property": ["r²SCAN single point with independent-particle optics (9 atoms, 432 k-points, 86 empty bands): 13 min on 4 vCPUs (AMD EPYC)."]}}